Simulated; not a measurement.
{"formula": "BaNbO2N", "space_group": "P4/mmm", "property": "band gap", "method": {"name": "HSE06, without phonons or spin–orbit coupling, but for the values that name the coupling", "program": "dft", "known_error": "In our tests on 150 semiconductors to which it gave 1 to 4 eV, HSE06 missed the measured gap by 0.3 eV on average, and was up to about 1 eV too narrow in ionic ones."}, "notes": ["The change that spin–orbit coupling makes to the gap is from HSE06 made self-consistent with it."], "structure": {"cell": {"a": 4.117, "c": 4.099}, "sites": [["Ba", "1a", 0, 0, 0], ["Nb", "1d", 0.5, 0.5, 0.5], ["O", "2e", 0, 0.5, 0.5], ["N", "1c", 0.5, 0.5, 0]], "relaxed_in": "r²SCAN", "starting_structure": "a calculated one from the Open Quantum Materials Database"}, "values": {"band_gap_eV": 1.05, "gap_type": "direct", "valence_top_at": "Γ", "conduction_bottom_at": "Γ", "least_direct_gap_eV": 1.05, "band_gap_with_spin_orbit_eV": 1.01, "least_direct_gap_with_spin_orbit_eV": 1.01}, "measured": ["Measured on BaNbNO2 (alloy, Pm-3m): band gap 1.7 eV.", "Measured on BaNbO2N (perovskite, Pm-3m): band gap 1.7 eV.", "Measured on BaNbO2N (alloy, Pm-3m): band gap 1.8 eV (optical absorption edge)."], "ground_state": {"method": "r²SCAN", "program": "dft", "energy_above_hull_meV_per_atom": 88, "band_gap_eV": 0.24, "magnetic_order": "none"}, "notes_on_the_results": {"notes": ["The remaining notes are on the crystal's structure and ground state.", "The crystal's relaxation began in space group I4/mcm with 10 atoms in the primitive cell, and ended within 0.03 Å of the higher symmetry of space group P4/mmm.", "The crystal lies 88 meV per atom above another structure of this formula, one from our own calculations in space group Pmc2_1."]}, "run_times": {"this_property": ["HSE06 single point with band energies (5 atoms, 250 k-points, bands at 4 k-points): 9 s on 16 vCPUs (AMD EPYC).", "r²SCAN+SOC single point with band energies (5 atoms, 180 k-points, with a search for the band edges over many further k-points): 6 s on 16 vCPUs (AMD EPYC).", "HSE06+SOC single point (5 atoms, 250 k-points): 34 s on 16 vCPUs (AMD EPYC).", "Together these used 13 vCPU-minutes."]}}